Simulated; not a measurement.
{"material": "Fm-3m ScSe(100) on P4/mbm Hf₃Ge₂(111)", "family": "joints between two conductors", "design": {"substrate": "Hf3Ge2", "film": "ScSe", "fit": 1}, "method": "One abrupt interface between two stoichiometric slabs in vacuum, at 0 K, with the film strained to the substrate. Indices are on the axes of each space group's standard setting. Each crystal was relaxed beforehand in r²SCAN+rVV10 in VASP. The learned potential PET-MAD ranked its faces and endings, and with D3 chose the arrangement, and but for magnetic metals and some other magnets set the film's thinning and inner displacements and each slab's far face, which DFT holds as they are. r²SCAN+rVV10 in our DFT code (PAW, 480 eV, dipole correction) relaxed up to 6 Å on each side of the interface, and the same atoms of each slab alone, for up to three pairs of endings. The values are those of the pair with the highest work of separation less the cost of its two cuts, which is the potential's less what the bare slabs gain in DFT.", "check_against_measurements": {"summary": "The works were compared with published values for 30 pairs. The 6 pairs of solid elements, whose values rest on estimated surface energies, were 0.27 J/m² off (root mean square), but the 24 of a metal on a carbide, nitride or boride, mostly measured as liquid drops and then raised by 28% (the median by which the solid metals' calculated surface energies exceed their liquids' measured surface tensions), were 1.3 J/m² too high on average, and their differences hardly beat predicting none (1.15 against 1.26 J/m²). The work functions of 41 faces, nearly all of elements, were 0.31 eV off, and 0.11 eV too low on average. Works between other compounds, and the distance, are unchecked. About a fifth of the library was added after this comparison: most of its magnets, ordered alloys and semimetals, every crystal of over 24 atoms, and those with Pr, Nd or a noble gas.", "properties": {"work of separation": {"bar": "missed, with an error in a change of 1.18 J/m², against a bar of 0.45 and 1.44 for predicting no change", "least_change_taken_as_resolved": "1.45 J/m²"}, "contact potential": {"bar": "missed, with an error in a change of 0.41 eV, against a bar of 0.30 and 0.82 for predicting no change", "least_change_taken_as_resolved": "0.45 eV"}}}, "warnings": ["Nothing tests how far the two crystals would react in time, or whether this interface could be grown. Other faces, endings or oxygen contents can give very different values."], "substrate": {"formula": "Hf3Ge2", "space_group": "P4/mbm", "lattice_lengths_A": [7.088, 7.088, 3.684], "face": "(111)", "cells_in_the_ending": 1, "outer_planes_before_relaxing": "Hf, Ge at 0.3 Å, Hf₄ at 1.0 Å, HfGe at 1.9 Å", "on_the_relaxed_bare_face": "each element's outermost atom lies at a depth of 0.0 Å for Ge and 0.0 Å for Hf", "bare_work_function_eV": 3.9}, "film": {"formula": "ScSe", "space_group": "Fm-3m", "lattice_lengths_A": [5.454, 5.454, 5.454], "face": "(100)", "cells_in_the_ending": 1, "outer_planes_before_relaxing": "ScSe, ScSe at 2.7 Å", "on_the_relaxed_bare_face": "each element's outermost atom lies at a depth of 0.0 Å for Se and 0.4 Å for Sc", "note": "The lattice lengths are the unstrained crystal's, and the bare levels the strained film's.", "bare_work_function_eV": 2.94}, "fit": "8 cells of ScSe(100) on 2 of Hf₃Ge₂(111), with [01-1] along [01-1], in 124.7 Å² and 160 atoms; the film is strained by +4.7% and +0.1% in the plane and −0.5% along its normal", "values": {"work_of_separation_J_per_m2": 1.72, "shortest_distance_across_A": 2.54, "contact_potential_eV": -0.96}, "standard_errors": {}, "definitions": {"work_of_separation_J_per_m2": "The energy to part the interface into two relaxed slabs, with the film still strained.", "shortest_distance_across_A": "The shortest distance between an atom of the substrate and one of the film.", "contact_potential_eV": "The film's work function less the substrate's, on the bare faces that join."}, "search": ["the learned potential PET-MAD, with D3's dispersion, relaxed 30 placings of 3 pairs of endings, and has a work of separation of 1.81 J/m² for this one", "Hf₃Ge₂ ends, before relaxing and in one cell of its face, in Hf, Ge at 0.3 Å, Hf₄ at 1.0 Å, HfGe at 1.9 Å", "ScSe ends, before relaxing and in one cell of its face, in ScSe, ScSe at 2.7 Å"], "other_endings": ["in the same DFT with Hf₃Ge₂ ending in Ge, HfGe at 0.6 Å, Hf₄ at 1.5 Å, HfGe at 2.3 Å (the cut goes through a plane of Ge₂, and leaves it partly filled, with Ge), which ranks 0.22 J/m² behind: contact potential −1.44 eV and work of separation 1.50 J/m², with a bare work function of 4.38 eV for Hf₃Ge₂ and Sc–Ge nearest across (its joined cell's furthest atom, of Sc, moved 1.63 Å; less sure, for a rearranged joined cell)", "in the same DFT with Hf₃Ge₂ ending in Ge₂, HfGe at 0.6 Å, Hf₄ at 1.5 Å, HfGe at 2.3 Å, which ranks 0.36 J/m² behind: contact potential −1.64 eV and work of separation 1.36 J/m², with a bare work function of 4.58 eV for Hf₃Ge₂ and Sc–Ge nearest across (its joined cell's furthest atom, of Sc, moved 1.19 Å)"], "bonding": "shortest distance across 2.54 Å (Sc–Ge, the film's atom first); contacts within 1.17 times their covalent radii and 0.7 Å of both atoms' shortest: Sc–Ge 3.2 per nm² at 2.54–3.05 Å, Se–Hf 10.4 per nm² at 2.55–3.43 Å, Sc–Hf 10.4 per nm² at 3.00–3.51 Å", "structure": {"cell_A": [[7.989, 0.0, 0.0], [-3.398, 15.612, 0.0], [0.0, 0.0, 38.4]], "symbols": "Ge Ge Hf Ge Hf Hf Hf Hf Ge Hf Ge Ge Hf Ge Hf Hf Hf Hf Ge Hf Ge Ge Hf Ge Hf Hf Hf Hf Ge Hf Ge Ge Hf Ge Hf Hf Hf Hf Ge Hf Ge Ge Hf Ge Hf Hf Hf Hf Ge Hf Ge Ge Hf Ge Hf Hf Hf Hf Ge Hf Ge Ge Hf Ge Hf Hf Hf Hf Ge Hf Ge Ge Hf Ge Hf Hf Hf Hf Ge Hf Sc Se Sc Se Sc Se Sc Se Sc Se Sc Se Sc Se Sc Se Sc Se Sc Se Sc Se Sc Se Sc Se Sc Se Sc Se Sc Se Sc Se Sc Se Sc Se Sc Se Sc Se Sc Se Sc Se Sc Se Sc Se Sc Se Sc Se Sc Se Sc Se Sc Se Sc Se Sc Se Sc Se Sc Se Sc Se Sc Se Sc Se Sc Se Sc Se Sc Se", "substrate_atoms": 80, "positions_from_the_learned_potential_A": [[7.43, 2.09, 7.12], [0.98, 4.0, 7.12], [6.34, 4.54, 7.72], [4.2, 6.27, 7.79], [3.36, 3.73, 8.56], [-1.49, 7.63, 8.56], [5.41, 1.12, 8.63], [1.5, 6.19, 8.63], [2.62, 1.1, 9.07], [0.5, 2.82, 9.7], [5.7, 3.36, 10.11], [-0.63, 5.43, 10.11], [4.61, 5.94, 10.57], [2.49, 7.64, 10.84], [1.7, 5.07, 11.58], [6.54, 1.16, 11.58], [3.59, 2.48, 11.56], [-0.21, 7.67, 11.56], [0.88, 2.51, 12.31], [6.76, 4.21, 12.58], [4.0, 4.69, 13.03], [5.68, 6.8, 13.02], [2.95, 7.28, 13.48], [2.53, 1.16, 13.92], [0.0, 6.4, 14.47], [4.84, 2.51, 14.54], [1.9, 3.77, 14.58], [-0.18, 1.2, 14.59], [7.14, 3.84, 15.25], [5.02, 5.58, 15.4], [2.31, 6.03, 15.9], [5.72, 0.36, 16.07], [2.99, 0.9, 16.7], [0.78, 2.54, 17.08], [-3.28, 15.51, 17.57], [3.07, 3.93, 17.71], [0.18, 5.34, 17.36], [5.97, 2.65, 17.52], [5.4, 5.28, 17.94], [3.22, 7.03, 18.2], [5.73, 9.9, 7.12], [-0.72, 11.8, 7.12], [4.64, 12.35, 7.72], [2.5, 14.07, 7.79], [1.66, 11.54, 8.56], [-3.19, 15.43, 8.56], [3.71, 8.92, 8.63], [-0.2, 13.99, 8.63], [0.92, 8.91, 9.07], [-1.2, 10.62, 9.7], [4.0, 11.17, 10.11], [-2.33, 13.23, 10.11], [2.91, 13.75, 10.57], [0.79, 15.45, 10.84], [0.0, 12.88, 11.58], [4.84, 8.97, 11.58], [1.89, 10.28, 11.56], [-1.91, 15.48, 11.56], [-0.82, 10.31, 12.31], [5.06, 12.01, 12.58], [2.31, 12.52, 13.03], [4.0, 14.6, 13.03], [1.25, 15.11, 13.53], [0.86, 8.98, 13.8], [-1.67, 14.24, 14.59], [3.18, 10.34, 14.51], [0.24, 11.61, 14.59], [-1.83, 9.04, 14.58], [-2.46, 11.67, 15.29], [3.37, 13.42, 15.43], [0.67, 13.89, 16.0], [4.02, 8.14, 15.89], [1.25, 8.63, 16.43], [-0.8, 10.3, 17.07], [6.25, 7.78, 17.65], [1.6, 11.67, 17.55], [-1.28, 12.99, 17.63], [4.34, 10.25, 17.49], [4.0, 12.93, 17.89], [1.8, 14.64, 18.38], [0.96, 13.21, 30.95], [3.03, 15.16, 31.28], [3.03, 15.16, 28.51], [0.96, 13.21, 28.39], [0.96, 13.21, 25.76], [3.03, 15.16, 25.76], [3.03, 15.16, 22.96], [0.9, 13.23, 23.06], [0.64, 12.8, 20.45], [3.56, 15.57, 20.23], [4.95, 13.21, 30.95], [-0.96, 15.16, 31.28], [-0.96, 15.16, 28.51], [4.95, 13.21, 28.39], [4.95, 13.21, 25.76], [-0.97, 15.16, 25.76], [-0.97, 15.15, 23.12], [4.9, 13.22, 23.06], [4.31, 12.95, 20.41], [-0.74, 15.25, 19.35], [4.5, 1.5, 30.95], [6.58, 3.45, 31.28], [6.58, 3.45, 28.51], [4.5, 1.5, 28.39], [4.5, 1.5, 25.76], [6.58, 3.46, 25.76], [6.59, 3.39, 23.03], [4.51, 1.46, 22.99], [4.61, 1.57, 20.23], [6.72, 3.46, 20.32], [0.51, 1.5, 30.95], [2.58, 3.45, 31.28], [2.59, 3.45, 28.51], [0.51, 1.5, 28.39], [0.51, 1.5, 25.76], [2.58, 3.46, 25.76], [2.64, 3.45, 23.07], [0.58, 1.5, 22.96], [0.9, 1.94, 19.78], [2.85, 3.59, 20.41], [4.65, 5.4, 30.95], [-1.26, 7.35, 31.28], [-1.26, 7.36, 28.51], [4.65, 5.4, 28.39], [4.65, 5.41, 25.76], [-1.26, 7.36, 25.76], [-1.28, 7.38, 23.07], [4.7, 5.39, 23.12], [4.84, 5.49, 20.47], [-1.14, 7.4, 20.39], [0.66, 5.4, 30.95], [2.73, 7.35, 31.28], [2.74, 7.36, 28.51], [0.66, 5.4, 28.39], [0.66, 5.41, 25.76], [2.73, 7.36, 25.76], [2.73, 7.33, 23.19], [0.65, 5.38, 23.07], [0.84, 5.44, 20.37], [2.71, 7.36, 20.65], [4.8, 9.3, 30.95], [-1.11, 11.26, 31.28], [-1.11, 11.26, 28.51], [4.8, 9.3, 28.39], [4.8, 9.31, 25.76], [-1.12, 11.26, 25.76], [-1.15, 11.3, 23.05], [4.76, 9.33, 23.1], [4.77, 9.15, 20.43], [-1.47, 11.27, 20.34], [0.81, 9.3, 30.95], [2.88, 11.26, 31.28], [2.88, 11.26, 28.51], [0.81, 9.3, 28.39], [0.81, 9.31, 25.76], [2.88, 11.26, 25.76], [2.77, 11.25, 23.01], [0.75, 9.3, 23.04], [0.73, 9.12, 19.44], [2.58, 10.9, 20.25]], "relaxed_positions_A": [[7.43, 2.09, 7.12], [0.98, 4.0, 7.12], [6.34, 4.54, 7.72], [4.2, 6.27, 7.79], [3.36, 3.73, 8.56], [-1.49, 7.63, 8.56], [5.41, 1.12, 8.63], [1.5, 6.19, 8.63], [2.62, 1.1, 9.07], [0.5, 2.82, 9.7], [5.7, 3.36, 10.11], [-0.63, 5.43, 10.11], [4.61, 5.94, 10.57], [2.49, 7.64, 10.84], [1.7, 5.07, 11.58], [6.54, 1.16, 11.58], [3.59, 2.48, 11.56], [-0.21, 7.67, 11.56], [0.88, 2.51, 12.31], [6.76, 4.21, 12.58], [4.01, 4.7, 13.03], [5.68, 6.78, 13.03], [2.94, 7.27, 13.48], [2.55, 1.16, 13.91], [0.02, 6.39, 14.47], [4.87, 2.5, 14.52], [1.92, 3.79, 14.57], [-0.18, 1.19, 14.58], [7.17, 3.83, 15.25], [5.04, 5.57, 15.43], [2.32, 6.04, 15.92], [5.73, 0.35, 16.07], [3.01, 0.87, 16.67], [0.8, 2.53, 17.0], [-3.25, 15.48, 17.49], [3.08, 3.94, 17.73], [0.2, 5.32, 17.36], [5.98, 2.63, 17.51], [5.45, 5.25, 17.98], [3.27, 7.04, 18.22], [5.73, 9.9, 7.12], [-0.72, 11.8, 7.12], [4.64, 12.35, 7.72], [2.5, 14.07, 7.79], [1.66, 11.54, 8.56], [-3.19, 15.43, 8.56], [3.71, 8.92, 8.63], [-0.2, 13.99, 8.63], [0.92, 8.91, 9.07], [-1.2, 10.62, 9.7], [4.0, 11.17, 10.11], [-2.33, 13.23, 10.11], [2.91, 13.75, 10.57], [0.79, 15.45, 10.84], [0.0, 12.88, 11.58], [4.84, 8.97, 11.58], [1.89, 10.28, 11.56], [-1.91, 15.48, 11.56], [-0.82, 10.31, 12.31], [5.06, 12.01, 12.58], [2.32, 12.52, 13.03], [4.0, 14.59, 13.04], [1.25, 15.1, 13.53], [0.86, 8.97, 13.8], [-1.66, 14.24, 14.6], [3.2, 10.32, 14.5], [0.25, 11.61, 14.59], [-1.83, 9.02, 14.57], [-2.45, 11.65, 15.28], [3.4, 13.39, 15.44], [0.69, 13.88, 16.02], [4.02, 8.13, 15.9], [1.25, 8.63, 16.42], [-0.79, 10.3, 17.07], [6.26, 7.77, 17.65], [1.62, 11.64, 17.54], [-1.28, 12.98, 17.6], [4.36, 10.23, 17.49], [3.99, 12.89, 17.93], [1.84, 14.62, 18.41], [0.94, 13.17, 31.02], [3.01, 15.13, 31.35], [3.01, 15.13, 28.58], [0.94, 13.17, 28.46], [0.94, 13.18, 25.83], [3.01, 15.13, 25.83], [2.83, 14.95, 22.61], [0.82, 13.15, 23.15], [0.68, 12.81, 20.51], [3.65, 15.64, 20.12], [4.93, 13.17, 31.02], [-0.98, 15.13, 31.35], [-0.98, 15.13, 28.58], [4.93, 13.17, 28.46], [4.93, 13.18, 25.83], [-0.99, 15.13, 25.83], [-0.97, 15.13, 23.19], [4.88, 13.24, 23.1], [4.33, 12.94, 20.44], [-0.76, 15.23, 19.27], [4.48, 1.47, 31.02], [6.56, 3.42, 31.35], [6.56, 3.42, 28.58], [4.48, 1.47, 28.46], [4.48, 1.47, 25.83], [6.56, 3.42, 25.83], [6.6, 3.39, 23.09], [4.51, 1.42, 23.04], [4.6, 1.54, 20.27], [6.74, 3.42, 20.39], [0.49, 1.47, 31.02], [2.56, 3.42, 31.35], [2.57, 3.42, 28.58], [0.49, 1.47, 28.46], [0.49, 1.47, 25.83], [2.56, 3.42, 25.83], [2.66, 3.45, 23.1], [0.57, 1.48, 23.05], [0.93, 1.98, 19.67], [2.85, 3.58, 20.44], [4.63, 5.37, 31.02], [-1.28, 7.32, 31.35], [-1.28, 7.32, 28.58], [4.63, 5.37, 28.46], [4.63, 5.37, 25.83], [-1.28, 7.33, 25.83], [-1.27, 7.36, 23.13], [4.71, 5.38, 23.17], [4.86, 5.46, 20.5], [-1.12, 7.42, 20.46], [0.64, 5.37, 31.02], [2.71, 7.32, 31.35], [2.72, 7.32, 28.58], [0.64, 5.37, 28.46], [0.64, 5.37, 25.83], [2.71, 7.33, 25.83], [2.71, 7.3, 23.24], [0.66, 5.35, 23.12], [0.82, 5.43, 20.42], [2.71, 7.36, 20.68], [4.78, 9.27, 31.02], [-1.13, 11.22, 31.35], [-1.13, 11.23, 28.58], [4.78, 9.27, 28.46], [4.78, 9.28, 25.83], [-1.14, 11.23, 25.83], [-1.24, 11.25, 23.09], [4.73, 9.3, 23.17], [4.78, 9.14, 20.51], [-1.42, 11.23, 20.4], [0.79, 9.27, 31.02], [2.86, 11.22, 31.35], [2.86, 11.23, 28.58], [0.79, 9.27, 28.46], [0.79, 9.28, 25.83], [2.86, 11.23, 25.83], [2.79, 11.32, 23.05], [0.75, 9.29, 23.13], [0.72, 9.15, 19.45], [2.59, 10.88, 20.35]], "largest_force_eV_per_A": 0.031}, "run_times": ["structure search with the learned potential PET-MAD and D3 (160 atoms): 190 s on 16 vCPUs (Intel Xeon).", "r²SCAN+rVV10 relaxation of a slab in our DFT code, 7 runs (80 to 160 atoms): 77 to 879 s each on 16 vCPUs (Intel Xeon).", "r²SCAN+rVV10 single point of a slab in our DFT code, 7 runs (80 to 160 atoms): 81 to 702 s each on 16 vCPUs (Intel Xeon)."]}